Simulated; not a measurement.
{"formula": "C18H10N4", "space_group": "C2/c", "property": "spin–orbit splittings at the band edges", "method": {"name": "r²SCAN with spin–orbit coupling", "program": "dft", "known_error": "In our tests on 11 semiconductors with no atom heavier than tellurium, r²SCAN's split-off energies were typically 5% under the measured ones (in Carrier and Wei, arXiv:cond-mat/0403409), while its gaps are usually too narrow, and its spin splittings have had only one test against measurement (Sakano et al., arXiv:1205.3005)."}, "notes": ["The bands, and so the gap, were made self-consistent with spin–orbit coupling, with no atom moved.", "The crystal has an inversion, which with time reversal keeps every level twofold, so no band's spins are split.", "Coordinates of k are in the reciprocal axes of the conventional cell.", "The remaining notes are on the crystal's structure and ground state.", "In a crystal of molecules, the gap in r²SCAN+rVV10 was typically 35 to 45% narrower than by G₀W₀ in our tests."], "values": {"r²SCAN_gap_without_the_coupling_eV": 3.27, "r²SCAN_gap_with_the_coupling_eV": 3.27, "valence_top_at": "Γ", "conduction_bottom_at": "near k = (0.04, 0.46, 0)", "valence_spin_splitting_meV": 0, "valence_spin_splitting_coefficient_α_eV_Å": 0, "conduction_spin_splitting_meV": 0, "conduction_spin_splitting_coefficient_α_eV_Å": 0}, "structure": {"cell": {"a": 25.661, "b": 6.617, "c": 7.979, "beta": 99.32}, "sites": [["C", "8f", 0.0217, 0.2365, 0.486], ["C", "8f", 0.0241, 0.272, 0.3144], ["C", "8f", 0.0672, 0.2218, 0.6057], ["C", "8f", 0.0742, 0.2968, 0.2685], ["C", "8f", 0.1165, 0.2429, 0.5566], ["C", "8f", 0.1198, 0.2815, 0.3873], ["C", "8f", 0.1595, 0.2183, 0.8598], ["C", "8f", 0.167, 0.206, 0.6827], ["C", "8f", 0.2106, 0.3383, 0.6567], ["H", "8f", 0.0161, 0.2136, 0.9733], ["H", "8f", 0.0642, 0.1905, 0.7371], ["H", "8f", 0.0783, 0.3278, 0.1383], ["H", "8f", 0.1579, 0.2975, 0.3463], ["H", "8f", 0.1803, 0.0503, 0.6637], ["N", "8f", 0.1528, 0.2265, 0.9989], ["N", "8f", 0.2452, 0.4395, 0.633]], "relaxed_in": "r²SCAN+rVV10", "starting_structure": "a measured one from the Crystallography Open Database"}, "ground_state": {"method": "r²SCAN+rVV10", "program": "dft", "energy_above_hull_meV_per_atom": 322, "magnetic_order": "none"}, "notes_on_the_results": {"notes": ["Without the coupling, neither edge is a threefold level that lies clear of the other bands, so no split-off energy is given.", "The remaining notes are on the crystal's structure and ground state.", "Its volume ends 8% smaller and its cell's b ends 7% shorter than in the measured structure from which it began. The calculation leaves out thermal and zero-point expansion."]}, "run_times": {"this_property": ["r²SCAN single point, 2 runs (64 atoms): 9 s (15 k-points) and 30 s (64 k-points) on 16 vCPUs (Intel Xeon).", "r²SCAN single point with band energies, 3 runs (64 atoms, 15 k-points): from 15 s (bands at 19 k-points) to 33 s (bands at 38 k-points) on 16 vCPUs (Intel Xeon), summing to 75 s.", "r²SCAN+SOC single point with band energies (64 atoms, 15 k-points, with a search for the band edges over many further k-points): 23 s on 16 vCPUs (AMD EPYC).", "Together these used 37 vCPU-minutes."]}}